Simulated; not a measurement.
{"formula": "Ga2SeS2", "space_group": "Cc", "property": "dielectric response", "method": {"name": "r²SCAN perturbation theory, at 0 K", "program": "dft", "known_error": "In our tests against measurements, in r²SCAN, electronic permittivities of main-group and closed-shell compounds were typically 4% too high (65 crystals), and static ones under 20 were 4% off (85, mostly measured at room temperature)."}, "notes": ["The indices and the reflectance, at normal incidence, hold well below the gap and above the vibrations, and the polarisability is by Clausius and Mossotti's relation. A single permittivity is a mean over directions, and the single index and the reflectance follow from the mean electronic permittivity. The principal indices are listed lowest first, and the birefringence is their spread.", "Tensors have x along a and y in the plane of a and b, and a Born tensor is that of the atom at its site's listed position, with a row for each direction of the field. An element's sites are numbered in the structure's order.", "The listed frequencies are harmonic, at Γ and transverse, with each degenerate set given once. Stability away from Γ wasn't calculated.", "The static permittivity is for a cell that keeps its shape, so it leaves out any part from a piezoelectric strain.", "The remaining notes are on the crystal's structure and ground state.", "The gap in r²SCAN is typically 20 to 30% too narrow, by our tests."], "caution": "Some of these results are doubtful; see the notes after them.", "structure": {"cell": {"a": 11.375, "b": 6.634, "c": 7.21, "beta": 121.1}, "sites": [["Ga", "4a", 0, 0.0601, 0], ["Ga", "4a", 0.1631, 0.3959, 0.4982], ["Se", "4a", 0.0225, 0.4151, 0.106], ["S", "4a", 0.2011, 0.0909, 0.6407], ["S", "4a", 0.3643, 0.4217, 0.123]], "relaxed_in": "r²SCAN", "starting_structure": "a calculated one from the Open Quantum Materials Database"}, "values": {"static_permittivity": 9.64, "electronic_permittivity": 5.79, "ionic_permittivity": 3.85, "refractive_index": 2.41, "principal_refractive_indices": [2.363, 2.405, 2.448], "birefringence": 0.085, "reflectance_below_the_gap": 0.17, "electronic_polarisability_Å3_per_formula_unit": 17.1, "static_permittivity_tensor": [[8.88, 0, -1.76], [0, 9.03, 0], [-1.76, 0, 11.0]], "electronic_permittivity_tensor": [[5.65, 0, -0.15], [0, 5.79, 0], [-0.15, 0, 5.93]], "born_charges_e": [{"site": "Ga1", "mean": 2.67, "tensor": [[2.55, 0.37, 0.01], [-0.66, 2.75, 0.31], [-0.37, 0.29, 2.72]]}, {"site": "Ga2", "mean": 2.63, "tensor": [[2.57, 0.5, -0.37], [-0.56, 2.57, 0.11], [0.02, 0.48, 2.74]]}, {"site": "Se", "mean": -1.63, "tensor": [[-1.13, -0.57, 0.51], [-0.48, -1.86, -0.15], [0.4, -0.17, -1.91]]}, {"site": "S1", "mean": -1.7, "tensor": [[-1.59, -0.63, -0.13], [-0.55, -2.29, 0.11], [-0.11, 0.06, -1.23]]}, {"site": "S2", "mean": -1.97, "tensor": [[-2.4, 0.09, -0.02], [0.01, -1.18, 0.46], [0.06, 0.47, -2.32]]}], "infrared_active_frequencies_cm-1": [65, 72, 86, 90, 103, 103, 120, 128, 139, 140, 160, 188, 220, 221, 224, 230, 236, 256, 273, 305, 325, 331, 338, 373, 376, 397, 397], "permittivity_that_each_adds": [0.17, 0.01, 0.72, 0.05, 0.12, 0.12, 0.07, 0.01, 0.1, 0.06, 0.11, 0.19, 0.13, 0.34, 0.29, 0.18, 0.0, 0.06, 0.04, 0.35, 0.02, 0.01, 0.37, 0.03, 0.04, 0.07, 0.2], "other_optical_frequencies_cm-1": [], "highest_polar_longitudinal_frequency_cm-1": 422}, "ground_state": {"method": "r²SCAN", "program": "dft", "energy_above_hull_meV_per_atom": 2, "magnetic_order": "none"}, "notes_on_the_results": {"notes": ["The k-mesh may be coarse for the vibrations. It wasn't refined further, since a small error in their forces would change the static permittivity by under 4%.", "Of the 3.85 that the ions add to the mean permittivity, 0.72 comes from the vibration at 86 cm⁻¹ (kinetic energy 59% S and 37% Ga), 0.37 from that at 338 cm⁻¹ (82% S and 18% Ga) and 0.35 from that at 305 cm⁻¹ (77% S and 22% Ga). The lowest vibration that adds 0.1 or more is at 65 cm⁻¹ (46% Ga, 30% S and 24% Se), and adds 0.17. The polar vibrations' mean frequency, weighted by what each adds and taken over inverse squares, is 132 cm⁻¹.", "The lowest optical vibration's kinetic energy is 46% Ga, 30% S and 24% Se, and the highest one's 78% S and 22% Ga."]}, "run_times": {"this_property": ["r²SCAN DFPT Γ-point phonons, permittivity and Born charges with their ground state (10 atoms, 4×4×4 k-mesh, further k-points of its own for the field's response): 69 s on 16 vCPUs (Intel Xeon)."]}}